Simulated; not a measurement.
{"formula": "Zn2TiF8", "space_group": "C2/m", "property": "infrared spectrum", "method": {"name": "r²SCAN, from the harmonic vibrations at Γ and the Born charges", "program": "dft", "known_error": "In our tests of r²SCAN on 200 measured infrared and Raman lines of 41 crystals, half of the frequencies were within 1.6% and nine in ten within 7%, soft ones worst, but no intensity was compared with a measurement."}, "notes": ["By symmetry, the optical modes are 9Ag + 6Bg, seen in Raman spectra alone; and 6Au + 9Bu, seen in infrared spectra alone.", "Only a few kinds of bond are examined in naming a mode's motion, so it may also stretch others.", "The lines are at their harmonic, transverse frequencies. Stability away from Γ wasn't calculated. Intensities are areas, averaged over directions and for a mole of the formula as it's written. A relative one has the largest as 100, and is null where symmetry forbids the line. Brackets give the direction of the field that is absorbed. Only the main shares of the kinetic energy are given.", "The remaining notes are on the crystal's structure and ground state.", "The gap of a halide in r²SCAN is typically 25 to 35% too narrow, by our tests."], "structure": {"cell": {"a": 9.083, "b": 6.737, "c": 4.235, "beta": 92.5}, "sites": [["Zn", "4i", 0.3784, 0, 0.7343], ["Ti", "2a", 0, 0, 0], ["F", "4i", 0.164, 0, 0.7459], ["F", "4i", 0.4006, 0, 0.2475], ["F", "8j", 0.0971, 0.1995, 0.2355]], "relaxed_in": "r²SCAN", "starting_structure": "a calculated one from the Alexandria database"}, "values": {"infrared_active_lines": 15, "strongest_line_cm-1": 559, "its_intensity_km_per_mol": 1016, "total_intensity_km_per_mol": 4364, "highest_polar_longitudinal_frequency_cm-1": 704, "lines": [{"frequency_cm-1": 80, "symmetry": "Bu (⊥ b)", "relative_intensity": 13, "raman_active": false, "kinetic_energy": "Zn 53%, F 34%"}, {"frequency_cm-1": 84, "symmetry": "Bg", "relative_intensity": null, "raman_active": true, "kinetic_energy": "F 92%"}, {"frequency_cm-1": 118, "symmetry": "Ag", "relative_intensity": null, "raman_active": true, "kinetic_energy": "F 58%, Zn 42%"}, {"frequency_cm-1": 124, "symmetry": "Ag", "relative_intensity": null, "raman_active": true, "kinetic_energy": "Zn 73%, F 27%"}, {"frequency_cm-1": 132, "symmetry": "Bg", "relative_intensity": null, "raman_active": true, "kinetic_energy": "Zn 62%, F 38%"}, {"frequency_cm-1": 159, "symmetry": "Bu (⊥ b)", "relative_intensity": 14, "raman_active": false, "kinetic_energy": "F 63%, Zn 27%"}, {"frequency_cm-1": 166, "symmetry": "Au (∥ b)", "relative_intensity": 17, "raman_active": false, "kinetic_energy": "F 87%"}, {"frequency_cm-1": 171, "symmetry": "Au (∥ b)", "relative_intensity": 13, "raman_active": false, "kinetic_energy": "F 75%, Zn 24%"}, {"frequency_cm-1": 192, "symmetry": "Bg", "relative_intensity": null, "raman_active": true, "kinetic_energy": "F 100%"}, {"frequency_cm-1": 212, "symmetry": "Au (∥ b)", "relative_intensity": 26, "raman_active": false, "kinetic_energy": "F 88%"}, {"frequency_cm-1": 231, "symmetry": "Ag", "relative_intensity": null, "raman_active": true, "kinetic_energy": "Zn 61%, F 39%"}, {"frequency_cm-1": 242, "symmetry": "Bu (⊥ b)", "relative_intensity": 34, "raman_active": false, "kinetic_energy": "F 88%", "motion": "stretches Zn–F"}, {"frequency_cm-1": 252, "symmetry": "Bg", "relative_intensity": null, "raman_active": true, "kinetic_energy": "F 80%, Zn 20%"}, {"frequency_cm-1": 263, "symmetry": "Bu (⊥ b)", "relative_intensity": 2, "raman_active": false, "kinetic_energy": "F 97%"}, {"frequency_cm-1": 280, "symmetry": "Ag", "relative_intensity": null, "raman_active": true, "kinetic_energy": "F 96%"}, {"frequency_cm-1": 288, "symmetry": "Bu (⊥ b)", "relative_intensity": 18, "raman_active": false, "kinetic_energy": "F 69%, Ti 30%"}, {"frequency_cm-1": 292, "symmetry": "Bg", "relative_intensity": null, "raman_active": true, "kinetic_energy": "F 90%"}, {"frequency_cm-1": 296, "symmetry": "Au (∥ b)", "relative_intensity": 0, "raman_active": false, "kinetic_energy": "F 68%, Ti 23%"}, {"frequency_cm-1": 314, "symmetry": "Au (∥ b)", "relative_intensity": 8, "raman_active": false, "kinetic_energy": "F 82%", "motion": "stretches Zn–F"}, {"frequency_cm-1": 319, "symmetry": "Ag", "relative_intensity": null, "raman_active": true, "kinetic_energy": "F 95%", "motion": "stretches Zn–F"}, {"frequency_cm-1": 326, "symmetry": "Bu (⊥ b)", "relative_intensity": 13, "raman_active": false, "kinetic_energy": "F 61%, Ti 31%"}, {"frequency_cm-1": 368, "symmetry": "Ag", "relative_intensity": null, "raman_active": true, "kinetic_energy": "F 96%", "motion": "stretches Zn–F"}, {"frequency_cm-1": 375, "symmetry": "Ag", "relative_intensity": null, "raman_active": true, "kinetic_energy": "F 92%", "motion": "stretches Zn–F"}, {"frequency_cm-1": 390, "symmetry": "Bu (⊥ b)", "relative_intensity": 23, "raman_active": false, "kinetic_energy": "F 68%, Zn 24%", "motion": "stretches Zn–F"}, {"frequency_cm-1": 475, "symmetry": "Ag", "relative_intensity": null, "raman_active": true, "kinetic_energy": "F 97%", "motion": "stretches Zn–F and Ti–F"}, {"frequency_cm-1": 478, "symmetry": "Bg", "relative_intensity": null, "raman_active": true, "kinetic_energy": "F 100%", "motion": "stretches Ti–F and Zn–F"}, {"frequency_cm-1": 535, "symmetry": "Bu (⊥ b)", "relative_intensity": 79, "raman_active": false, "kinetic_energy": "F 59%, Ti 41%", "motion": "stretches Ti–F"}, {"frequency_cm-1": 559, "symmetry": "Au (∥ b)", "relative_intensity": 100, "raman_active": false, "kinetic_energy": "F 53%, Ti 46%", "motion": "stretches Ti–F"}, {"frequency_cm-1": 570, "symmetry": "Bu (⊥ b)", "relative_intensity": 71, "raman_active": false, "kinetic_energy": "F 69%, Ti 30%", "motion": "stretches Ti–F"}, {"frequency_cm-1": 641, "symmetry": "Ag", "relative_intensity": null, "raman_active": true, "kinetic_energy": "F 99%", "motion": "stretches Ti–F and Zn–F"}]}, "ground_state": {"method": "r²SCAN", "program": "dft", "energy_above_hull_meV_per_atom": 59, "magnetic_order": "none"}, "notes_on_the_results": {"notes": ["The Born charges, as means over directions and each element's atoms, are 2.49 for Zn, 4.70 for Ti and −1.21 for F. A line's dipole needn't follow from the mean Born charges, since their principal values run from −2.43 to −0.57 for F."]}, "run_times": {"this_property": ["r²SCAN DFPT Γ-point phonons, permittivity and Born charges with their ground state (11 atoms, 80 k-points, further k-points of its own for the field's response): 26 s on 16 vCPUs (Intel Xeon)."]}}